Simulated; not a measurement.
{"conductor": "RhAl (CsCl type)", "space_group": "Pm-3m (221)", "shape": "a free-standing wire along [100]", "atoms_in_the_bare_cut's_repeat": "Al19Rh19", "nominal_diameter_nm_at_r²SCAN's_lattice": 1.46, "series": ["The wires of RhAl (CsCl type) along [100]"], "about": "The ballistic conductance counts the channels that are open along the current, with the atoms at rest. It's the most that this perfect periodic structure could pass, with ideal contacts, and isn't a resistivity: a real line conducts far less once it's longer than a mean free path, and roughness can scatter its surface's states most.", "method": "Plane-wave PAW DFT in VASP, in r²SCAN, PBEsol, RPBE and PBEsol+SOC, at 450 eV, with the datasets Al and Rh_pv, about 11 Å of vacuum and no dipole correction. The structure is r²SCAN's, and in PBEsol and RPBE it's scaled evenly to that method's own bulk volume, without being relaxed again. PBEsol+SOC adds spin–orbit coupling to PBEsol's converged potential, without further self-consistency. The self-consistent run, which gives the work function, has a Gaussian smearing of 0.06 eV, and k-points that span 60 Å or more. In its fixed potential we took the bands and their slopes at 58 k-points in r²SCAN, on a mesh that is 3 times as fine near the Fermi level. Our own script then continued each level linearly across its cell of that mesh, found the chemical potential at 300 K, and averaged the number of open channels over the electrons' energies. The bulk's values are calculated likewise, along the same direction. The nominal diameter and cross-section are those of a cylinder that holds the conductor's atoms at the bulk's mean volume for an atom. The excess energy is at 0 K, over as much of the bulk crystal as its atoms make. 1 fΩ m² is 10⁻¹⁵ Ω m², and one quantum is 77.5 µS.", "structure_found_by": "Of the round cuts of about this diameter through the crystal, we took the one that breaks the fewest bonds for its girth and keeps near the formula, by a count of bonds and not by DFT. It keeps r²SCAN's bulk lattice along its axis, in the shortest repeat. PBEsol relaxed all its atoms, both as cut and from a shaken start with no symmetry. The shaken one ended no lower, to within 11 meV, so r²SCAN then relaxed the other. Longer repeats and other packings weren't searched, so it needn't be the lowest form, and a real wire might reconstruct or break up. r²SCAN's relaxation has 0.1 eV of smearing, and k-points that span 40 Å or more. With those it also tried a start with parallel moments and one with mixed signs. No moment of 0.1 μB stayed that lowers the cell by 3 meV, so the final runs start with no spin.", "tests": "Our sums gave free electrons' exact conductance within 1% in one, two and three dimensions, but they can miscount at a node or a small gap, usually upwards, unless the mesh there is very fine. Several metals' bulk conductances are within about 1% of those that a second code, our DFT code, gave by another method, and CoSi's and CuAl2's within 3%. A finer mesh moved most tested bulks' by at most about 1%. In six wires, of Cu, Ru, Mo, NiAl, CoSi and NbAs, a cutoff of 600 eV, 5 Å more vacuum or denser k-points in the self-consistent run moved r²SCAN's conductance by at most 1.3%, its excess energy by 0.2% and its work function by 0.09 eV (2%). Two other settings matter more. ", "lab_check": "The conductance hasn't been checked against measurements. The work functions missed our check, on 24 clean faces of ten elements, in films of 1.5 nm or more, against Derry, Kern and Worth's recommended values (as arXiv:1902.07811 quotes them). On average r²SCAN's were 0.28 eV (5.9%) off, PBEsol's 0.20 eV (4.2%) and RPBE's 0.41 eV (8.7%), mostly too low, where our mark was 5%. Their changes between faces were 38 to 43% off, against a mark of 35%, though about 89% had the right sign.", "results": {"r²SCAN": {"ballistic_conductance_along": {"[100]": {"in_quanta_of_2e2_over_h": 9.99, "per_area_of_the_cross_section_per_fOhm_m2": 0.459, "the_bulk's_per_fOhm_m2": 0.469, "over_the_bulk's": 0.98, "quanta_with_the_chemical_potential_shifted_by_eV": {"-0.2": 13.4, "-0.1": 11.2, "+0.1": 10.3, "+0.2": 10.1}, "conductivity_over_the_bulk's_if_all_states_had_one_lifetime": 0.844}}, "density_of_states_at_the_chemical_potential_per_eV_and_atom_of_the_conductor": 0.206, "the_bulk's_density_of_states": 0.217, "work_function_eV": 4.16, "excess_energy_eV_per_atom": 0.54, "excess_energy_per_nominal_surface_J_m2": 2.4}, "PBEsol": {"lengths_scaled_by": 0.9982, "ballistic_conductance_along": {"[100]": {"in_quanta_of_2e2_over_h": 10.6, "per_area_of_the_cross_section_per_fOhm_m2": 0.49, "the_bulk's_per_fOhm_m2": 0.482, "over_the_bulk's": 1.02, "quanta_with_the_chemical_potential_shifted_by_eV": {"-0.2": 14.0, "-0.1": 11.7, "+0.1": 11.2, "+0.2": 10.5}, "conductivity_over_the_bulk's_if_all_states_had_one_lifetime": 0.82}}, "density_of_states_at_the_chemical_potential_per_eV_and_atom_of_the_conductor": 0.285, "the_bulk's_density_of_states": 0.233, "work_function_eV": 4.24, "excess_energy_eV_per_atom": 0.558, "excess_energy_per_nominal_surface_J_m2": 2.49}, "RPBE": {"lengths_scaled_by": 1.0138, "ballistic_conductance_along": {"[100]": {"in_quanta_of_2e2_over_h": 10.1, "per_area_of_the_cross_section_per_fOhm_m2": 0.451, "the_bulk's_per_fOhm_m2": 0.479, "over_the_bulk's": 0.942, "quanta_with_the_chemical_potential_shifted_by_eV": {"-0.2": 14.0, "-0.1": 11.5, "+0.1": 10.9, "+0.2": 10.6}, "conductivity_over_the_bulk's_if_all_states_had_one_lifetime": 0.765}}, "density_of_states_at_the_chemical_potential_per_eV_and_atom_of_the_conductor": 0.269, "the_bulk's_density_of_states": 0.254, "work_function_eV": 4.05, "excess_energy_eV_per_atom": 0.458, "excess_energy_per_nominal_surface_J_m2": 1.98}, "PBEsol+SOC": {"lengths_scaled_by": 0.9982, "ballistic_conductance_along": {"[100]": {"in_quanta_of_2e2_over_h": 10.7, "per_area_of_the_cross_section_per_fOhm_m2": 0.492, "the_bulk's_per_fOhm_m2": 0.478, "over_the_bulk's": 1.03, "quanta_with_the_chemical_potential_shifted_by_eV": {"-0.2": 13.9, "-0.1": 11.4, "+0.1": 10.8, "+0.2": 10.8}, "conductivity_over_the_bulk's_if_all_states_had_one_lifetime": 0.813}}, "density_of_states_at_the_chemical_potential_per_eV_and_atom_of_the_conductor": 0.288, "the_bulk's_density_of_states": 0.234}}, "agreement_on_the_conductance_per_area": {"[100]": {"range_across_methods_as_percent_of_their_mean": 9, "it_is": "within 3% of the bulk's in at least one method"}}, "inside_the_wire": {"about": "In r²SCAN. The shares of the conductance along [100] weigh each state by its projections on the atoms' spheres, which favour d orbitals.", "a_bond_joins_atoms_of_the_ideal_cut_within_A": 3.09, "percent_of_the_bulk's_bonds_lost": 17, "mean_change_in_a_bond's_length_percent": -0.7, "widest_distance_across_between_nuclei_A": 13.8, "percent_of_atoms_that_lost_a_bond": 58, "percent_of_the_conductance_on_those": 72}, "structure_in_r²SCAN": {"repeat_A": [[2.9774, 0.0, 0.0]], "currents'_directions": {"[100]": [1.0, 0.0, 0.0]}, "atoms_A": [["Al", 1.489, 7.042, 11.636], ["Rh", 0.0, 5.561, 10.155], ["Al", 1.489, 7.031, 8.646], ["Al", 1.489, 4.053, 11.624], ["Rh", 0.0, 8.545, 10.136], ["Rh", 0.0, 5.542, 13.139], ["Rh", 0.0, 8.496, 13.09], ["Al", 1.489, 4.051, 8.645], ["Al", 1.489, 10.002, 11.633], ["Al", 1.489, 7.039, 14.596], ["Rh", 0.0, 5.557, 7.218], ["Rh", 0.0, 2.625, 10.15], ["Rh", 0.0, 8.472, 7.188], ["Rh", 0.0, 2.595, 13.066], ["Al", 1.489, 9.984, 8.611], ["Al", 1.489, 4.018, 14.577], ["Al", 1.489, 10.111, 14.705], ["Rh", 0.0, 11.588, 10.11], ["Rh", 0.0, 5.516, 16.182], ["Rh", 0.0, 2.628, 7.222], ["Al", 1.489, 6.988, 5.623], ["Al", 1.489, 1.031, 11.582], ["Rh", 0.0, 11.382, 13.112], ["Rh", 0.0, 8.518, 15.977], ["Al", 1.489, 3.965, 5.69], ["Al", 1.489, 1.096, 8.559], ["Al", 1.489, 10.005, 5.606], ["Al", 1.489, 1.013, 14.598], ["Rh", 0.0, 11.364, 7.123], ["Rh", 0.0, 2.53, 15.957], ["Rh", 0.0, 5.418, 4.411], ["Rh", 0.0, -0.183, 10.012], ["Al", 1.489, 12.777, 11.771], ["Al", 1.489, 7.177, 17.371], ["Rh", 0.0, 8.512, 4.367], ["Rh", 0.0, -0.225, 13.105], ["Al", 1.489, 12.777, 8.443], ["Al", 1.489, 3.85, 17.37]]}, "run_times": ["r²SCAN relaxation of a bulk crystal, in VASP, 2 runs (2 atoms): 19 to 41 s each on 16 vCPUs (AMD EPYC, Intel Xeon).", "r²SCAN bands of a bulk crystal, in VASP (2 atoms): 330 s on 16 vCPUs (AMD EPYC).", "PBEsol relaxation of a bulk crystal, in VASP, 2 runs (2 atoms): 8 to 13 s each on 16 vCPUs (AMD EPYC).", "PBEsol bands of a bulk crystal, in VASP (2 atoms): 99 s on 16 vCPUs (AMD EPYC).", "RPBE relaxation of a bulk crystal, in VASP, 2 runs (2 atoms): 7 to 17 s each on 16 vCPUs (Intel Xeon).", "RPBE bands of a bulk crystal, in VASP (2 atoms): 109 s on 16 vCPUs (AMD EPYC).", "PBEsol bands with spin–orbit coupling of a bulk crystal, in VASP (2 atoms): 433 s on 16 vCPUs (AMD EPYC).", "PBEsol relaxation of a wire, in VASP, 2 runs (38 atoms): 855 to 1,017 s each on 32 vCPUs (Intel Xeon).", "r²SCAN relaxation of a wire, in VASP (38 atoms): 844 s on 32 vCPUs (Intel Xeon).", "r²SCAN single point of a wire, in VASP, 2 runs (38 atoms): 1,481 to 2,094 s each on 32 vCPUs (AMD EPYC, Intel Xeon).", "r²SCAN bands of a wire, in VASP (38 atoms): 3,262 s on 32 vCPUs (AMD EPYC).", "r²SCAN single point of a bulk crystal, in VASP (2 atoms): 47 s on 16 vCPUs (Intel Xeon).", "PBEsol bands of a wire, in VASP (38 atoms): 2,738 s on 32 vCPUs (AMD EPYC).", "PBEsol single point of a bulk crystal, in VASP (2 atoms): 13 s on 16 vCPUs (Intel Xeon).", "RPBE bands of a wire, in VASP (38 atoms): 1,921 s on 32 vCPUs (Intel Xeon).", "RPBE single point of a bulk crystal, in VASP (2 atoms): 14 s on 16 vCPUs (Intel Xeon).", "PBEsol bands with spin–orbit coupling of a wire, in VASP (38 atoms): 9,762 s on 32 vCPUs (AMD EPYC)."]}